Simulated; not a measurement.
{"formula": "TaGe2", "space_group": "P6_222", "property": "lattice thermal conductivity", "of": {"temperature_K": 300}, "method": {"name": "the phonons' Boltzmann equation with three-phonon, four-phonon and isotope scattering but none by electrons, and wave-like tunnelling between branches, on forces from r²SCAN", "program": "The DFT code, phono3py 4.13 and FourPhonon 1.3, with our own scripts for the force constants", "known_error": "In our test on six metals, against the lattice's part in published calculations that have the electrons' scattering, three came within 15% and three were about 2 to 4 times too high, and four carbides and nitrides that we checked for their high values were 4 to 9 times too high."}, "notes": ["The conductivity is a mean over directions, for the perfect lattice as it is at 0 K, whether or not that survives to this temperature.", "The force constants were fitted to the forces in 100 randomly displaced supercells, without the long-range forces of Born charges, which need a gap.", "In r²SCAN the crystal has no gap, or one of under 0.1 eV. Heat that electrons carry, which is most of a good metal's, is left out, and so is their scattering of phonons. In our test, InAs, InSb and black phosphorus, whose calculated gaps are under 0.1 eV, came within 13% of their measured conductivities. Cu, TiC and θ-TaN came within 15% of the lattice's part in published calculations that have that scattering, but W was 4 times as high. Al was about 2 to 3.5 times as high as published even without it. TiN, HfN, TaC and NbC, which were checked for their high values, were 4 to 9 times as high as published lattice parts.", "The strongest bonds set the cubic forces' share, which says little of a loosely held atom.", "The carriers' medians are weighted by the heat that each mode carries, and that of the free path needn't be the product of the other two. These medians follow whichever modes still carry the heat, so more scattering can raise them.", "Branches are counted from the lowest at each wavevector.", "The phonons' mesh has 1,089 wavevectors, and a listed mode's share of the heat is that of all its equivalent wavevectors together. The modes nearest Γ also stand for the longer waves that the mesh misses, so their shares, and those of the lowest frequencies, depend on the mesh.", "Tunnelling between branches is in the conductivity, and is left out of the shares of the heat and of the medians. Tunnelling isn't calculated again for any figure in grains, with one isotope or without four-phonon scattering.", "The grains' walls are taken to scatter every phonon.", "The heat capacity and the diffusivity too are the vibrations' alone.", "The supercells' electrons are smeared by 0.2 eV, which weakens any anomaly that comes from the Fermi surface.", "Wavevectors q are in the reciprocal axes of the conventional cell.", "The values leave out spin–orbit coupling."], "caution": "Some of these results are doubtful; see the notes after them.", "structure": {"cell": {"a": 4.97, "c": 6.743}, "sites": [["Ta", "3c", 0.5, 0, 0], ["Ge", "6i", 0.1636, 0.3272, 0]], "relaxed_in": "r²SCAN", "starting_structure": "a measured one from the Crystallography Open Database"}, "values": {"conductivity_W_per_m_K": 8.7, "conductivity_by_axis_W_per_m_K": {"a": 7.8, "b": 7.8, "c": 11}, "isotopically_pure_conductivity_W_per_m_K": 9.2, "conductivity_in_100_nm_grains_W_per_m_K": 5.4, "lattice_thermal_diffusivity_mm2_per_s": 3.6, "isochoric_heat_capacity_MJ_per_m3_K": 2.44, "heat_carriers": {"median_free_path_nm": 43, "median_speed_km_per_s": 2.8, "median_lifetime_ps": 16, "percent_of_heat_capacity_that_carries_half_the_heat": 1.3}, "frequency_below_which_heat_is_carried_cm-1": {"50%": 69, "90%": 143}, "percent_of_heat_by_frequency_cm-1": {"0 to 40": 20, "40 to 60": 21, "60 to 80": 19, "80 to 100": 16, "100 to 120": 7, "120 to 140": 5, "140 to 160": 5, "160 to 180": 2, "over 180": 5}, "percent_of_heat_by_branch": {"1": 22, "2": 23, "3": 30, "4": 5, "5": 1, "6": 1, "7 to 27": 17}, "modes_that_carry_the_most_heat": [{"branch": 3, "at": "q = (1/11, 0, 1/9)", "equivalent_wavevectors": 12, "frequency_cm-1": 47, "speed_km_per_s": 5.1, "lifetime_ps": 50, "percent_of_heat": 7.4}, {"branch": 3, "at": "q = (1/11, 0, 0)", "equivalent_wavevectors": 6, "frequency_cm-1": 36, "speed_km_per_s": 5.0, "lifetime_ps": 35, "percent_of_heat": 3.1}, {"branch": 3, "at": "q = (1/11, 0, 2/9)", "equivalent_wavevectors": 12, "frequency_cm-1": 71, "speed_km_per_s": 4.9, "lifetime_ps": 27, "percent_of_heat": 2.9}, {"branch": 1, "at": "q = (1/11, 0, 0)", "equivalent_wavevectors": 6, "frequency_cm-1": 22, "speed_km_per_s": 3.2, "lifetime_ps": 71, "percent_of_heat": 2.6}, {"branch": 3, "at": "q = (0, 0, 1/9)", "equivalent_wavevectors": 2, "frequency_cm-1": 33, "speed_km_per_s": 5.9, "lifetime_ps": 73, "percent_of_heat": 2.4}, {"branch": 3, "at": "q = (1/11, 1/11, 1/9)", "equivalent_wavevectors": 12, "frequency_cm-1": 67, "speed_km_per_s": 4.5, "lifetime_ps": 22, "percent_of_heat": 2.1}, {"branch": 1, "at": "q = (1/11, 0, 1/9)", "equivalent_wavevectors": 12, "frequency_cm-1": 28, "speed_km_per_s": 3.1, "lifetime_ps": 38, "percent_of_heat": 2.0}, {"branch": 2, "at": "q = (1/11, 0, 0)", "equivalent_wavevectors": 6, "frequency_cm-1": 23, "speed_km_per_s": 3.0, "lifetime_ps": 61, "percent_of_heat": 2.0}], "heat_capacity_weighted_anharmonic_linewidth_percent_of_frequency": 0.48, "cubic_forces_at_classical_thermal_displacements_percent_of_harmonic": 14, "four_phonon_percent_of_heat_carrying_phonons_scattering": 5, "tunnelling_percent_of_conductivity": 2}, "measured": ["Measured: thermal conductivity 0.35 W/(cm K).", "Measured: thermal conductivity 0.35 W/(cm K), or 35 W/(m K) (CrSi2 type, 298 K).", "Measured: thermal conductivity 0.35 W/(cm K) (CrSi2 type, 298 K)."], "ground_state": {"method": "r²SCAN", "program": "dft", "energy_above_hull_meV_per_atom": 26, "magnetic_order": "none"}, "notes_on_the_results": {"notes": ["Its phonons live so long that scattering by electrons, which is left out, may well dominate. So the conductivity may be several times too high, and fall too fast with temperature.", "The conductivity would be 6% higher without four-phonon scattering, and unchanged in the relaxation-time approximation.", "Our own correction for the longest sound waves, which phono3py's mesh samples poorly, gives 10% of the conductivity.", "A separate calculation of its harmonic spectrum, by frozen waves, found no imaginary mode at its own wavevectors."]}, "run_times": {"this_property": ["Drawing of randomly displaced supercells: 1 s on 4 vCPUs (Intel Xeon).", "r²SCAN single point, 104 runs: from 9 s (27 atoms, 3×3×3 k-mesh) to 1.9 min (36 atoms, 30 k-points) on 16 vCPUs, summing to 62 min.", "phono3py and FourPhonon, phonon Boltzmann transport with three-phonon scattering and randomly sampled four-phonon processes, after a fit of force constants to given forces (9 atoms, 1,089 three-phonon q-points): 2.8 min on 16 vCPUs (AMD EPYC).", "Together these used 17 vCPU-hours."]}}